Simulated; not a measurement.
{"property": "capture of carriers at a defect's level", "host": "monoclinic HfO₂", "formula": "HfO2", "space_group": "P2_1/c", "defect": "Sr on a site of Hf next to Zr on a site of Hf", "symbol": "Sr_Hf–Zr_Hf", "level": "(0/-1)", "series": ["Capture at the levels of Sr_Hf–Zr_Hf in monoclinic HfO₂", "Capture at the (0/-1) level of Sr_Hf in monoclinic HfO₂, alone and with a neighbouring defect", "Capture at the (0/-1) level of Zr_Hf in monoclinic HfO₂, alone and with a neighbouring defect"], "method": "Every value is calculated by DFT, and not measured, in our plane-wave PAW DFT code. Each is under its method's name: the screened hybrid HSE06; DD-r²SCAN, which is r²SCAN with a share of 1/ε∞ = 0.22 of unscreened exact exchange; the middle-range hybrid HISS; or plain r²SCAN, whose gap is too narrow. The cell has 144 sites, on r²SCAN's lattice, with one mean-value k-point and smooth cutoffs centred on 510 eV (HSE06 and HISS) and 540 eV (DD-r²SCAN and r²SCAN). Each charge's start came from a search of many sites, shapes and spins in r²SCAN and HSE06, on an earlier build. HSE06 relaxed those starts. To find two states that a downhill path joins, one charge's structure is then given the other charge and relaxed. Each method relaxed both states at those spins, and followed each along the line through the minima, with closed shells kept unpolarised. Lower electronic states were searched for at both minima's structures, and not at the other points. The points take a looser SCF tolerance than the default, which moved a test's energy by under 0.2 meV. Where the carrier leaves its orbital on the defect, the difference of the two curves is extended as a straight line. Levels have Kumagai and Oba's correction (Phys. Rev. B 89, 195205), and count from that method's own band edges. The ions beyond the cell are added, as a second vibration that a point charge displaces, to the relaxation energies, Huang–Rhys factors, light, barriers and cross-sections. Cross-sections follow Alkauskas, Yan and Van de Walle (Phys. Rev. B 90, 075202), on each method's anharmonic curves. All take HSE06's electron–phonon coupling with the bands within 26 meV of the edge, uncorrected for the cell's charge, and a point charge's Sommerfeld factor at HSE06's harmonic mean mass. That analysis is by our own code. There is no spin–orbit coupling, dispersion term, vibrational entropy or narrowing of the gap by vibrations.", "lab_check": {"result": "This kind missed most of the marks that were set before it was compared with measurements. Only its levels passed. The figures are HSE06's, mostly for Si, Ge and GaN, and no gate oxide or silicon nitride was checked.", "levels": "Passed in HSE06 and DD-r²SCAN, and missed in the other two. 55 of 57 were found, and missed by 0.13 eV on average (10% of the gap), and by up to 0.67. DD-r²SCAN's missed by 0.13, HISS's by 0.18 and r²SCAN's by 0.28. Differences within a host missed by 0.14 eV, which is 90% of their mean size, though those over 0.2 eV had the right sign in 93% of pairs. The only three in oxides (Ga₂O₃ and ZnO) were all about 0.4 eV too shallow (34 to 71% of their depth). HSE06's gaps of GaN and AlN are 8% too narrow, and the other hybrids' 5 to 16% too wide. Oxides' gaps may be further off.", "relaxation_energies": "Missed. 20 were too large by 0.17 eV on average (53% of the measured mean), as an offset and not a factor, and the other hybrids' were larger still. In GaN about 0.07 eV of that comes from how the measured ones are defined. Changes within a host were good to 28%, and those over 0.1 eV had the right sign in 96% of pairs. Ten phonon energies were 37% too low, largely as they leave out the ions beyond the cell.", "light": "Missed. All 16 energies were too low, by 0.45 eV on average (17%; DD-r²SCAN's missed by 12% and HISS's by 11%) and by up to 1.3 in ZnO, though changes over 0.2 eV within a host all had the right sign. Ten widths in GaN were within 11% on average, but their order was unreliable.", "cross_sections": "Missed badly. 30 of 44 got a value. The 16 that release under three times their relaxation energy were off by a median factor of 10, and by up to 10⁵. The other 14 were off by a median factor of about 6,000, and by up to 10¹⁰ or more, nearly all too low, as were all 7 at attractive centres.", "barriers": "Missed. The cross-sections' own had a value for only 11, which missed by 0.02 eV on average, or as much as their size. Of the 16 classical barriers on the curves, 8 were under 0.1 eV, and the rest were 0.12 to 2.3 eV. So a high barrier or a small cross-section here doesn't show that the real capture is slow."}, "known_error": "A random sample, of 69 levels of 25 defects, was repeated in HSE06 in a cell about twice as large, at one k-point. In gaps over 2 eV the levels moved by 0.3% of the gap on average, the relaxation energies by 1.5% of their mean and the barriers by 5% of theirs. In narrower gaps those were 1.3%, 7% and 27%, the last mostly in a few cases. Cross-sections typically moved under twofold, but at worst by over 10⁵ (in Ge). By the later, fuller set of those repeats, about one in nine distances between the minima, and one in seven Huang–Rhys factors, moved by 10% or more. Searching 26 crossings in all coordinates changed their barriers by about 20% of their mean, and lowered 5 by over 0.1 eV. In a small cell, VASP's HSE06 repeated 172 sums of the two relaxation energies to 0.3% of their mean in the wider gaps, and to 0.5% in the narrower. In one more it ended in another electronic state, and was 55% higher. A barrier that rests on an extended curve is rough. Searching 61 defects again, with three times the random moves, found a lower state at 7 of their 183 stable charges (4%).", "definitions": "Q is the mass-weighted distance along the straight line from the higher charge's minimum (x = 0) to the lower's (x = 1). A charge's relaxation energy is its energy at the other's structure above its own minimum. Its phonon energy is from the cell's curvature along Q about that minimum, and its Huang–Rhys factor counts the phonons in its relaxation. A barrier on the curves is the least classical energy at which the two states meet, with the carrier at its band's edge. Tunnelling or a crossing off the line can make a real activation energy far lower, and a repulsive centre's field adds to it. Marcus's is (released − λ)²/4λ, for the mean relaxation energy λ, where the two are within twofold. A capture is inverted if it releases more than the final charge's relaxation energy. Light's energies are vertical ones, between the level and that band's edge. They're given where they lie in the gap and both charges keep the carrier on the defect, and don't show that it glows. A width is at half height, for a Gaussian. It takes one vibration along the line for all those in the cell, and so is narrower than they would give wherever soft and stiff ones both take part. A cross-section is for direct capture by many phonons alone, into one final structure, and is the coefficient over √(3kT/m), with the density-of-states mass. It leaves out capture through excited or hydrogen-like states, other vibrations, Auger capture and light, so a real one can be far larger. The carrier is taken to be in its band, though many oxides trap holes by themselves. A host's atom between the sites, with an empty site beside it, has sometimes just swung aside by about 1 Å, with its bonds whole. A small v is a vacancy.", "notes_with_values_in_HSE06_unless_they_name_another_method": ["In this host HSE06 traps a hole with no defect, about 0.11 eV from its band's edge. So a defect binds one only by as much as its level is deeper than that.", "Some of these results are doubtful; see the notes after them."], "band_gap_eV": {"HSE06": 5.72, "DD-r²SCAN": 6.58, "HISS": 6.58, "r²SCAN": 4.59}, "level_above_valence_band_eV": {"HSE06": 1.16, "DD-r²SCAN": 1.44, "HISS": 1.73, "r²SCAN": 0.16}, "distance_between_the_minima_u½Å": {"HSE06": 5.05, "DD-r²SCAN": 5.07, "HISS": 5.2, "r²SCAN": 5.22}, "longest_move_of_an_atom_Å": {"HSE06": 0.55, "DD-r²SCAN": 0.55, "HISS": 0.59, "r²SCAN": 0.53}, "part_of_each_relaxation_energy_from_ions_beyond_the_cell_eV": 0.28, "states": [{"charge": 0, "net_spin_μB": 0, "structure_in_HSE06": "One O lies between the sites, with 1 O at 1.46 Å, 3 Hf at 2.07 to 2.86 Å and 1 Sr at 2.76 Å. One Sr lies 0.30 Å from a 7-fold site of Hf, with 7 O at 2.26 to 2.76 Å. One Zr lies on a 7-fold site of Hf, with 7 O at 1.94 to 2.29 Å. A 3-fold site of O is empty, 1.02 Å from the O, 1.77 Å from the Sr and 3.95 Å from the Zr.", "relaxation_is_a_rough_one_from_an_extended_curve_in": "DD-r²SCAN and HISS", "relaxation_energy_eV": {"HSE06": 2.06, "DD-r²SCAN": 2.44, "HISS": 3.05, "r²SCAN": 0.85}, "phonon_energy_meV": {"HSE06": 43, "DD-r²SCAN": 43, "HISS": 46, "r²SCAN": 38}, "Huang_Rhys_factor": {"HSE06": 44.0, "DD-r²SCAN": 53.0, "HISS": 64.0, "r²SCAN": 18.0}}, {"charge": -1, "net_spin_μB": 1, "structure_in_HSE06": "One Sr lies on a 7-fold site of Hf, with 7 O at 2.27 to 2.48 Å. One Zr lies on a 7-fold site of Hf, with 7 O at 1.94 to 2.29 Å. Those two atoms are 3.94 Å apart.", "relaxation_energy_eV": {"HSE06": 4.29, "DD-r²SCAN": 4.4, "HISS": 4.72, "r²SCAN": 3.94}, "phonon_energy_meV": {"HSE06": 30, "DD-r²SCAN": 30, "HISS": 30, "r²SCAN": 26}, "Huang_Rhys_factor": {"HSE06": 140.0, "DD-r²SCAN": 140.0, "HISS": 150.0, "r²SCAN": 140.0}}], "electron_capture": {"reaction": "Sr_Hf–Zr_Hf(0) + e⁻ → Sr_Hf–Zr_Hf(-1)", "centre": "neutral", "energy_released_eV": {"HSE06": 4.56, "DD-r²SCAN": 5.14, "HISS": 4.85, "r²SCAN": 4.42}, "barrier_rests_on_an_extended_curve_in": "HSE06, DD-r²SCAN and r²SCAN", "barrier_on_the_curves_eV": {"HSE06": 0.01, "DD-r²SCAN": 0.04, "HISS": 0.0, "r²SCAN": 0.02}, "Marcus's_barrier_eV": {"DD-r²SCAN": 0.22, "HISS": 0.06}, "emitted_light_eV": {"HSE06": 0.27, "DD-r²SCAN": 0.74, "HISS": 0.13, "r²SCAN": 0.48}, "no_cross_section": "No usable electron–phonon coupling was obtained."}, "hole_capture": {"reaction": "Sr_Hf–Zr_Hf(-1) + h⁺ → Sr_Hf–Zr_Hf(0)", "centre": "attractive", "energy_released_eV": {"HSE06": 1.16, "DD-r²SCAN": 1.44, "HISS": 1.73, "r²SCAN": 0.16}, "barrier_rests_on_an_extended_curve_in": "r²SCAN", "Marcus's_barrier_eV": {"DD-r²SCAN": 0.29, "HISS": 0.3}, "absorbed_light_that_frees_the_carrier_eV": {"HSE06": 5.45, "DD-r²SCAN": 5.84, "HISS": 6.45, "r²SCAN": 4.1}, "doubts_on_the_cross_section": "The coupling along the line is very weak, as it is where symmetry forbids it, so other vibrations, or a band just past the edge, may carry the capture. An attractive centre often captures much faster through its hydrogen-like states.", "direct_multiphonon_cross_section_at_300_K_cm²": {"HSE06": 7e-20, "DD-r²SCAN": 2.3e-18, "HISS": 5.8e-19, "r²SCAN": 2.1e-23}, "its_range_among_the_hybrids_in_decades": 1.5, "in_HSE06": {"coupling_eV_per_u½Å": 0.0021, "coupling_taken_at": "Sr_Hf–Zr_Hf(0)", "Sommerfeld_factor_at_300_K": 15.0, "coefficient_at_300_K_cm³_per_s": 4.6e-13, "cross_section_cm²": {"150 K": 1.3e-22, "450 K": 1e-18}, "its_activation_energy_near_300_K_eV": 0.2}}, "agreement_between_methods": {"the_level_lies": {"in the gap's lower half": "HSE06, DD-r²SCAN, HISS and r²SCAN"}, "the_lower_barrier_on_the_curves_is": {"the electron's": "HSE06, DD-r²SCAN, HISS and r²SCAN"}, "the_electron's_capture_is": {"inverted": "HSE06, DD-r²SCAN, HISS and r²SCAN"}, "the_hole's_capture_is": {"not inverted": "HSE06, DD-r²SCAN, HISS and r²SCAN"}, "range_of_λ_among_the_hybrids_as_percent_of_its_mean": 20}, "atoms_in_HSE06": {"orbital_that_takes_the_carrier": "By Löwdin's projections at x = 0.4 and one k-point, which can make like atoms differ, it has 43% on O2 (mostly p) and 43% on O1 (mostly p), and 1% on the half of the atoms that is furthest from the defect.", "bonds_and_near_distances_that_change_most_Å_from_0_to_-1": ["O1–O2 1.460 → 2.091", "O1–Sr1 2.763 → 2.368", "Hf1–O2 2.672 → 2.417", "O1–Hf3 2.864 → 3.089", "Hf4–O2 2.323 → 2.177", "O11–Hf1 2.002 → 2.110"], "columns": "atom | place at x = 0, in Å from the defect's middle | move to x = 1, in Å | moments at x = 0 and 1, in μB | Bader charges likewise", "nearest_atoms": ["O1 | 0.80 -1.31 0.50 | -0.45 0.22 -0.23 | 0.00 0.53 | -0.76 -1.02", "Zr1 | 1.02 2.61 -0.54 | 0.00 -0.01 0.00 | 0.00 0.00 | 2.70 2.70", "Sr1 | -1.66 -0.22 -0.14 | -0.12 0.08 0.02 | 0.00 0.03 | 1.62 1.60", "O2 | 2.10 -1.41 1.16 | 0.10 -0.13 -0.02 | 0.00 0.37 | -0.76 -1.17", "O3 | -0.64 1.67 -0.85 | -0.03 0.04 0.01 | 0.00 0.00 | -1.33 -1.33", "O4 | -0.13 4.14 0.18 | 0.01 0.01 -0.01 | 0.00 0.00 | -1.35 -1.35", "Hf1 | 1.06 -2.91 -0.80 | 0.03 0.15 0.17 | 0.00 0.00 | 2.74 2.76", "Hf2 | 0.56 -0.32 2.36 | 0.04 -0.07 -0.13 | 0.00 0.00 | 2.72 2.74", "O5 | 0.32 3.27 -2.48 | 0.01 -0.01 -0.02 | 0.00 0.00 | -1.35 -1.36", "O6 | 1.66 1.14 0.94 | 0.03 0.00 -0.01 | 0.00 0.00 | -1.41 -1.41", "O7 | 2.63 3.72 -1.52 | -0.01 -0.01 0.00 | 0.00 0.00 | -1.41 -1.41", "O8 | 2.12 1.01 -1.73 | -0.01 0.00 0.00 | 0.00 0.00 | -1.41 -1.41", "O9 | 2.18 3.67 1.13 | 0.00 -0.01 -0.01 | 0.00 0.00 | -1.41 -1.41", "O10 | -2.66 -1.65 -1.66 | 0.01 0.00 -0.01 | 0.00 0.00 | -1.40 -1.40", "Hf3 | 3.24 0.04 -0.13 | -0.03 -0.05 0.03 | 0.00 0.00 | 2.76 2.77", "Hf4 | 2.82 -3.11 2.57 | 0.00 0.03 -0.03 | 0.00 0.02 | 2.76 2.76", "O11 | 2.16 -4.24 -1.80 | -0.03 0.05 0.04 | 0.00 0.00 | -1.40 -1.41"]}, "curves_in_HSE06": {"columns": "x | Q in u½Å | the cell's energy in eV above its own minimum, of Sr_Hf–Zr_Hf(0) | of Sr_Hf–Zr_Hf(-1). Brackets mark a point that the curve leaves out, as one charge's electrons are changing their state there or before it, and a dash one that wasn't obtained.", "points": ["-0.53 | -2.68 | 2.650 | –", "-0.42 | -2.10 | 1.443 | –", "-0.29 | -1.48 | 0.635 | –", "-0.18 | -0.92 | 0.219 | (4.913)", "0.00 | 0.00 | 0.000 | 4.005", "0.20 | 1.01 | 0.186 | 2.425", "0.40 | 2.02 | 0.616 | 1.244", "0.60 | 3.03 | 1.124 | 0.505", "0.80 | 4.04 | 1.540 | 0.116", "1.00 | 5.05 | (1.777) | 0.000", "1.22 | 6.14 | (1.908) | 0.116", "1.50 | 7.56 | (2.100) | 0.565", "1.81 | 9.12 | – | 1.401", "2.10 | 10.62 | – | 2.714"]}, "host_crystal": {"primitive_cell_Å": ["5.1136 0.0000 -0.0068", "0.0000 5.1816 0.0000", "-0.8647 0.0000 5.2237"], "supercell_matrix": [[-1, 2, -1], [1, 2, 1], [2, -1, -1]], "nearest_image_Å": 12.4, "means_over_directions_in_r²SCAN": {"optical_permittivity": 4.55, "static_permittivity": 17.6, "mean_longitudinal_optical_phonon_meV": 83}, "masses_of_one_band_and_valley_in_HSE06": {"electron": {"density_of_states": 1.6, "harmonic_mean": 1.3}, "hole": {"density_of_states": 3.1, "harmonic_mean": 2.7}}}, "notes_on_the_results": {"notes_with_values_in_HSE06_unless_they_name_another_method": ["In r²SCAN the search's lowest Sr_Hf–Zr_Hf(0) had a net spin of 2 μB, but that method's values here are at HSE06's spin.", "At the other charge's structure Sr_Hf–Zr_Hf(0) has a lower electronic state than the one whose values are given: by 0.76 eV in HSE06 (net spin 2 μB) and 0.46 eV in r²SCAN (net spin 2 μB).", "Sr_Hf–Zr_Hf(-1) is never the lowest charge (a negative U), by at least 0.02 eV: 0 and -2 are equal at 1.14 eV from the valence band's edge.", "When the search's Sr_Hf–Zr_Hf(0), which is 0.32 eV above the lowest, was given an electron, it relaxed to a state 0.34 eV above the lowest Sr_Hf–Zr_Hf(-1).", "In HSE06 the relaxation energy of Sr_Hf–Zr_Hf(0) is from a calculated point that the curves leave out, where the carrier has partly spread. The extended curve passes above it, at 2.28 eV, since the spreading lowers that point and the extension can overshoot.", "In r²SCAN the relaxation energy of Sr_Hf–Zr_Hf(0) is from a calculated point that the curves leave out, where the carrier has partly spread. The extended curve passes above it, at 1.61 eV, since the spreading lowers that point and the extension can overshoot, so the hole's barrier is rough."]}, "run_times": ["HSE06 relaxation and search for lower electronic states in our DFT code, 4 runs (144 atoms): 32 to 40 s each on one H100.", "HSE06 in our DFT code: both charges' relaxations, the points of both curves, and the searches for lower electronic states (144 atoms): 263 s on one H100.", "HSE06 relaxation of the perfect supercell, and band edges in the primitive cell, in our DFT code (144 atoms): 19 s on one H200.", "HSE06 electron–phonon couplings with the band edges in our DFT code (144 atoms): 73 s on one H100.", "DD-r²SCAN in our DFT code: both charges' relaxations, the points of both curves, and the searches for lower electronic states (144 atoms): 378 s on one H100.", "DD-r²SCAN relaxation of the perfect supercell, and band edges in the primitive cell, in our DFT code (144 atoms): 17 s on one H200.", "HISS in our DFT code: both charges' relaxations, the points of both curves, and the searches for lower electronic states (144 atoms): 373 s on one H100.", "HISS relaxation of the perfect supercell, and band edges in the primitive cell, in our DFT code (144 atoms): 49 s on one H200.", "r²SCAN in our DFT code: both charges' relaxations, the points of both curves, and the searches for lower electronic states (144 atoms): 1,547 s on 32 vCPUs (AMD EPYC 9755).", "r²SCAN relaxation of the perfect supercell, and band edges in the primitive cell, in our DFT code (144 atoms): 20 s on 32 vCPUs (AMD EPYC)."]}